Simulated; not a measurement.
{"material": "ZrO2 with Ge on 3.12% of the cation sites and uncompensated vacancies on 3.12% of the O sites, stress-free", "series": ["ZrO2 with 1 Ge on cation sites and n uncompensated anion vacancies, in a cell of 32 formula units, stress-free: the number n changes", "Fluorite oxides with 1 Ge on cation sites and 2 uncompensated anion vacancies, in a cell of 32 formula units, stress-free: the host changes", "ZrO2 with 1 X on cation sites and 2 uncompensated anion vacancies, in a cell of 32 formula units, stress-free: the element X changes", "ZrO2 with n Ge on cation sites and 2 uncompensated anion vacancies, in a cell of 32 formula units, stress-free: the number n changes"], "method": "Plane-wave PAW DFT in our DFT code, with static nuclei, in a neutral periodic cell of 32 formula units, Zr31GeO62. Structures were searched with the learned potential PET-MAD, which also proposed the steps, and relaxed on r²SCAN+rVV10's forces at the k-point (¼, ¼, ¼). Values in r²SCAN, PBEsol and LDA are each relaxed again in that functional, on its own lattice, and HSE06's are single points on the r²SCAN+rVV10 structures. Energies, gaps and charges are taken on four k-points that include Γ, after a search for lower electronic states, which also tries spin in the main method, and in the others if the gap is narrow. A gap is between the last filled and the first empty level there, a defect's included. The smooth cutoff is centred at 570 eV, or 510 eV in HSE06. The cell's edges are free and its angles held. The polar phase's long axis is a, its polar and spacer layers alternate along b, and its polar axis is c. Space groups are those of the pure oxides. The starting state was tested for a plateau by relaxing its atoms further, towards 0.001 eV/Å, and then its cell if they moved, and any fall of over 0.5 meV per formula unit was kept. The reversed states and any minimum on a route weren't tested so. The cations are in one fixed quasi-random arrangement. Coordinations are Hoppe's effective ones, with their weighted bond lengths. The dopants' and vacancies' sites aren't searched again in the reversed state, so it can differ in energy. Uniform reversal is a climbing elastic band on which the rows of anions along c are held in step, as is the ions' net shift along a and b. The atoms are otherwise free. A barrier is its top over the starting state. That top wasn't tested for a second unstable direction, so a lower way may lie beside it. The polarisation is half the charge that a reversal moves along c, by Berry phases. Those phases, and the images' and the reversed state's energies, are at (¼, ¼, ¼). The steepest slope is the field along c at which the band's own path would run downhill throughout. Nothing is relaxed in a field, so it only estimates the intrinsic coercive field. Real films switch by nuclei and moving walls, at lower fields.", "known_errors": ["The checks against measurements give mean differences, for r²SCAN+rVV10 unless another method is named. Our marks were set beforehand. A value's is in brackets, and changes between compositions or stresses have to be within 50% of their size, with 80% going the right way.", "The polarisation by the tetragonal route, against spontaneous ones inferred from Y-doped HfO2 films: 12% off on 3 values (mark 20%). This met our marks.", "That polarisation, against √3 times the remanent one of (111) HfO2 films with Ce, Y or Zr: 2.1 times as large on 5 values (mark 20%); the changes are 46% off; 2 of 2 go the right way. This missed our marks. A remanent value counts only the part of a film that is polar and switches.", "The steepest slope of a uniform reversal's energy against its polarisation, on the route where it's least, against the coercive fields along c of (111) HfO2 films with Ce, Y or Zr: 7.7 times as large on 5 values (mark 50%). This missed our marks. Films switch by nuclei and moving walls.", "Barriers have no measured values. Other dopants weren't checked, nor the effects of vacancies or strain.", "VASP's r²SCAN+rVV10 differs by 4% on 22 barriers (of 74 meV per formula unit on average).", "In undoped crystals, on 24 barriers (of 106 meV per formula unit on average), the differences from the RPA are 5% for r²SCAN+rVV10, 7% for r²SCAN, 5% for PBEsol, 9% for LDA and 12% for HSE06.", "The free path is searched twice, the second time harder, and the lower sound one is kept. ", "Our DFT code warns that the Berry phases' mesh is coarse, but 2×2×4 k-points changed 15 polarisations by 0.3% at most.", "Another quasi-random arrangement of the dopants changed 48 uniform barriers by 11% on average, and 37 meV per formula unit at most."], "starting_state": {"r²SCAN+rVV10": {"a_b_c_A": [5.28, 5.055, 5.093], "volume_per_cation_site_A3": 33.98, "by_element": {"Ge": {"coordination": 1.8, "bond_A": 2.018, "bader_charge_e": 0.36}, "Zr": {"coordination": 6.5, "bond_A": 2.139, "bader_charge_e": 2.68}, "O": {"coordination": 3.3, "bond_A": 2.137, "bader_charge_e": -1.34}}, "mean_anion_shifts_from_fluorite_A": {"tetragonal_along_a": 0.36, "polar_along_c": 0.262, "antipolar_along_c": 0.284}}, "gap_eV": {"r²SCAN+rVV10": 2.11, "HSE06": 2.64}}, "uniform_reversal": {"by the tetragonal structure": {"motion": "The threefold oxygens go back through their fluorite sites, and the same layers end polar.", "barrier_meV_per_formula_unit": {"r²SCAN+rVV10": 33.5, "r²SCAN": 32.2, "PBEsol": 32.4, "HSE06": 32.1}, "polarisation_uC_per_cm2": {"r²SCAN+rVV10": 47.3, "r²SCAN": 45.1, "PBEsol": 48.8, "LDA": 50.6}, "steepest_slope_as_a_field_there_and_back_MV_per_cm": {"r²SCAN+rVV10": [8.3, 7.1], "r²SCAN": [8.1, 4.9], "PBEsol": [8.7, 6.6], "LDA": [9.4, 10.4]}, "reversed_state's_energy_meV_per_formula_unit": {"r²SCAN+rVV10": 27.2, "r²SCAN": 25.7, "PBEsol": 23.4, "LDA": 23.5}, "r²SCAN+rVV10": {"tetragonal_minimum": "yes", "anions'_mean_travel_against_the_cations_A": 0.509, "effective_charge_of_an_anion_over_that_travel_e": -2.03, "images": {"charge_switched_uC_per_cm2": [0.0, 6.5, 14.8, 24.9, 32.1, 39.4, 49.5, 57.2, 64.6, 71.0, 76.3, 81.1, 94.6], "energy_meV_per_formula_unit": [0.0, 5.3, 19.5, 28.2, 24.2, 13.7, 5.0, 8.6, 18.0, 27.2, 32.1, 33.5, 27.2], "largest_force_left_eV_per_A": 0.07}}, "top": {"r²SCAN+rVV10": {"a_b_c_A": [5.255, 5.091, 5.096], "volume_per_cation_site_A3": 34.08, "by_element": {"Ge": {"coordination": 2.0, "bond_A": 2.013, "bader_charge_e": 0.41}, "Zr": {"coordination": 6.3, "bond_A": 2.132, "bader_charge_e": 2.68}, "O": {"coordination": 3.2, "bond_A": 2.132, "bader_charge_e": -1.35}}, "mean_anion_shifts_from_fluorite_A": {"tetragonal_along_a": 0.326, "polar_along_c": -0.167, "antipolar_along_c": -0.127}}, "gap_eV": {"r²SCAN+rVV10": 1.83, "HSE06": 2.33}}}, "with the layers changing roles": {"motion": "The spacer layers turn polar as the polar ones turn into spacers. Halfway is the Pbcn structure, or the tetragonal one where the antipolar shift vanishes.", "barrier_meV_per_formula_unit": {"r²SCAN+rVV10": 33.8, "r²SCAN": 32.7, "PBEsol": 32.0, "LDA": 28.2, "HSE06": 33.5}, "polarisation_uC_per_cm2": {"r²SCAN+rVV10": 51.6, "r²SCAN": 49.1, "PBEsol": 50.5, "LDA": 52.4}, "steepest_slope_as_a_field_there_and_back_MV_per_cm": {"r²SCAN+rVV10": [8.5, 6.2], "r²SCAN": [8.5, 5.9], "PBEsol": [9.0, 8.7], "LDA": [8.7, 8.8]}, "reversed_state's_energy_meV_per_formula_unit": {"r²SCAN+rVV10": 10.5, "r²SCAN": 10.4, "PBEsol": -0.2, "LDA": -0.2}, "antipolar_shift_near_halfway_A": {"r²SCAN+rVV10": 0.02, "r²SCAN": 0.03, "PBEsol": 0.01, "LDA": 0.01}, "r²SCAN+rVV10": {"anions'_mean_travel_against_the_cations_A": 0.55, "effective_charge_of_an_anion_over_that_travel_e": -2.06, "images": {"charge_switched_uC_per_cm2": [0.0, 7.0, 13.3, 19.9, 27.1, 35.6, 43.5, 51.4, 60.3, 69.1, 76.8, 91.9, 103.2], "energy_meV_per_formula_unit": [0.0, 6.3, 17.5, 27.3, 31.2, 27.7, 22.8, 21.3, 24.8, 30.7, 33.5, 21.1, 10.5], "largest_force_left_eV_per_A": 0.07}}, "top": {"r²SCAN+rVV10": {"a_b_c_A": [5.25, 5.09, 5.097], "volume_per_cation_site_A3": 34.05, "by_element": {"Ge": {"coordination": 2.0, "bond_A": 2.005, "bader_charge_e": 0.46}, "Zr": {"coordination": 6.2, "bond_A": 2.131, "bader_charge_e": 2.68}, "O": {"coordination": 3.2, "bond_A": 2.13, "bader_charge_e": -1.35}}, "mean_anion_shifts_from_fluorite_A": {"tetragonal_along_a": 0.316, "polar_along_c": -0.139, "antipolar_along_c": 0.11}}, "gap_eV": {"r²SCAN+rVV10": 1.86, "HSE06": 2.33}}}, "across the cation planes": {"motion": "The threefold oxygens go on through a plane of cations, by the Pbcm structure. That moves charge the opposite way to the other two routes.", "barrier_meV_per_formula_unit": {"r²SCAN+rVV10": 120.2, "r²SCAN": 134.4, "PBEsol": 124.4, "LDA": 118.0, "HSE06": 155.9}, "polarisation_uC_per_cm2": {"r²SCAN+rVV10": 68.4, "r²SCAN": 70.1, "PBEsol": 67.9, "LDA": 67.7}, "steepest_slope_as_a_field_there_and_back_MV_per_cm": {"r²SCAN+rVV10": [11.5, 11.3], "r²SCAN": [12.4, 12.4], "PBEsol": [12.2, 12.2], "LDA": [11.9, 11.5]}, "reversed_state's_energy_meV_per_formula_unit": {"r²SCAN+rVV10": 22.7, "r²SCAN": 24.9, "PBEsol": 21.9, "LDA": 19.4}, "r²SCAN+rVV10": {"anions'_mean_travel_against_the_cations_A": 0.727, "effective_charge_of_an_anion_over_that_travel_e": -2.06, "images": {"charge_switched_uC_per_cm2": [0.0, 7.5, 18.3, 32.0, 50.1, 70.7, 88.5, 105.0, 119.4, 130.1, 136.9], "energy_meV_per_formula_unit": [0.0, 7.0, 29.6, 60.9, 100.6, 120.2, 103.0, 66.6, 36.0, 26.8, 22.7], "largest_force_left_eV_per_A": 0.07}}, "top": {"r²SCAN+rVV10": {"a_b_c_A": [5.307, 5.001, 4.97], "volume_per_cation_site_A3": 32.98, "by_element": {"Ge": {"coordination": 1.4, "bond_A": 1.941, "bader_charge_e": 0.33}, "Zr": {"coordination": 6.0, "bond_A": 2.126, "bader_charge_e": 2.66}, "O": {"coordination": 3.0, "bond_A": 2.112, "bader_charge_e": -1.33}}, "mean_anion_shifts_from_fluorite_A": {"tetragonal_along_a": 0.377, "polar_along_c": 0.622, "antipolar_along_c": 0.631}}, "gap_eV": {"r²SCAN+rVV10": 2.36, "HSE06": 2.93}}}}, "easiest_uniform_route": {"r²SCAN+rVV10": "by the tetragonal structure or with the layers changing roles (within 2 meV)", "r²SCAN": "by the tetragonal structure or with the layers changing roles (within 2 meV)", "PBEsol": "with the layers changing roles or by the tetragonal structure (within 2 meV)", "LDA": "with the layers changing roles", "HSE06": "by the tetragonal structure or with the layers changing roles (within 2 meV)"}, "lowest_free_path_found": {"no_result": "PET-MAD would relax an uncompensated vacancy as a charged one, so it searched for a free path with those filled. "}, "changes": {"from": "ZrO2 with Ge on 3.12% of the cation sites, stress-free", "the barrier to uniform reversal by the tetragonal structure, in meV per formula unit": {"r²SCAN+rVV10": 11.6, "r²SCAN": 12.3, "PBEsol": 8.6, "LDA": 7.0, "HSE06": 12.5, "methods_agree_on_the_sign": "yes"}, "the barrier to uniform reversal with the layers changing roles, in meV per formula unit": {"r²SCAN+rVV10": 6.5, "r²SCAN": 6.7, "PBEsol": 3.7, "LDA": 2.1, "HSE06": 6.6, "methods_agree_on_the_sign": "yes"}, "the barrier to uniform reversal across the cation planes, in meV per formula unit": {"r²SCAN+rVV10": -14.0, "r²SCAN": -15.1, "PBEsol": -13.3, "LDA": -13.6, "HSE06": -15.7, "methods_agree_on_the_sign": "yes"}, "the polarisation that reverses by the tetragonal structure, in μC/cm²": {"r²SCAN+rVV10": -1.6, "r²SCAN": -1.6, "PBEsol": -1.2, "LDA": -1.8, "methods_agree_on_the_sign": "yes"}, "the polarisation that reverses across the cation planes, in μC/cm²": {"r²SCAN+rVV10": -2.8, "r²SCAN": -2.7, "PBEsol": -2.8, "LDA": -2.5, "methods_agree_on_the_sign": "yes"}}, "r²SCAN+rVV10_structure_at_the_top_by_the_tetragonal_structure": {"cell_A": [[10.51, 0.0, 0.0], [0.0, 10.181, 0.0], [0.0, 0.0, 10.193]], "fractional_positions": {"Ge": "0.9634 0.9780 0.0350", "Zr": "0.9953 0.0075 0.5277; 0.0174 0.2482 0.2739; 0.0151 0.2397 0.7842; 0.9990 0.5027 0.0230; 0.9949 0.5058 0.5268; 0.0066 0.7504 0.2732; 0.0145 0.7487 0.7752; 0.2637 0.0089 0.2774; 0.2612 0.0121 0.7850; 0.2442 0.2459 0.0274; 0.2393 0.2475 0.5302; 0.2604 0.5094 0.2769; 0.2615 0.5114 0.7811; 0.2404 0.7537 0.0285; 0.2418 0.7524 0.5265; 0.4998 0.0055 0.0274; 0.4894 0.0086 0.5285; 0.5132 0.2502 0.2787; 0.5079 0.2535 0.7749; 0.4902 0.5090 0.0301; 0.4897 0.5096 0.5288; 0.5129 0.7435 0.2837; 0.5128 0.7498 0.7790; 0.7587 0.9983 0.2803; 0.7531 0.0161 0.7727; 0.7387 0.2525 0.0148; 0.7448 0.2491 0.5216; 0.7683 0.5021 0.2780; 0.7657 0.5124 0.7751; 0.7399 0.7410 0.0303; 0.7476 0.7484 0.5317", "O": "0.1602 0.1360 0.1677; 0.1081 0.1183 0.4068; 0.1427 0.1158 0.6551; 0.1163 0.1179 0.9049; 0.0886 0.3621 0.1214; 0.1699 0.3573 0.3704; 0.0786 0.3540 0.6212; 0.1658 0.3625 0.8733; 0.1456 0.6217 0.1509; 0.1072 0.6183 0.3997; 0.1444 0.6209 0.6530; 0.1092 0.6175 0.9004; 0.0817 0.8621 0.1200; 0.1664 0.8595 0.3693; 0.0838 0.8575 0.6193; 0.1703 0.8533 0.8639; 0.4080 0.1372 0.1490; 0.3592 0.1409 0.4003; 0.3917 0.1422 0.6494; 0.3629 0.1430 0.9000; 0.3346 0.4005 0.1217; 0.4216 0.3998 0.3704; 0.3285 0.4017 0.6218; 0.4180 0.4021 0.8709; 0.3948 0.6426 0.1509; 0.3581 0.6389 0.4005; 0.3956 0.6439 0.6506; 0.3592 0.6427 0.9013; 0.3325 0.9037 0.1179; 0.4187 0.8943 0.3749; 0.3315 0.9020 0.6216; 0.4225 0.9001 0.8720; 0.6656 0.1103 0.1406; 0.6084 0.1125 0.3960; 0.6427 0.1206 0.6451; 0.6048 0.1217 0.8949; 0.5827 0.3537 0.1163; 0.6722 0.3539 0.3662; 0.5792 0.3567 0.6145; 0.6652 0.3663 0.8669; 0.6443 0.6082 0.1523; 0.6109 0.6128 0.4032; 0.6453 0.6214 0.6523; 0.6096 0.6207 0.9021; 0.5839 0.8557 0.1290; 0.6665 0.8560 0.3820; 0.5888 0.8662 0.6303; 0.6766 0.8677 0.8839; 0.8597 0.1431 0.3781; 0.8924 0.1393 0.6380; 0.8501 0.1536 0.8802; 0.8445 0.3667 0.1329; 0.9241 0.3976 0.3723; 0.8256 0.4032 0.6141; 0.9174 0.4028 0.8687; 0.8960 0.6188 0.1485; 0.8573 0.6388 0.3988; 0.8979 0.6360 0.6489; 0.8617 0.6532 0.8942; 0.8346 0.8634 0.1503; 0.9142 0.8926 0.3856; 0.8436 0.8866 0.6477"}}, "run_times": ["tighter r²SCAN+rVV10 relaxations of the phases in our DFT code, 4 runs (94 atoms): 89 to 201 s each on 8 vCPUs (AMD EPYC, Intel Xeon).", "one route's r²SCAN+rVV10 relaxations and elastic bands in our DFT code, with starts and steps from PET-MAD, 3 runs (94 atoms): 2,248 to 2,760 s each on 8 vCPUs (AMD EPYC).", "a search for paths with PET-MAD, and its r²SCAN+rVV10 saddles in our DFT code, 2 runs: 793 to 806 s each on 16 vCPUs (AMD EPYC).", "r²SCAN+rVV10 single points in our DFT code, with a search for lower electronic states and Bader charges (94 atoms): 817 s on 16 vCPUs (AMD EPYC).", "the phases, bands and saddle relaxed again in r²SCAN, in our DFT code, with steps from PET-MAD (94 atoms): 3,615 s on 8 vCPUs (Intel Xeon).", "tighter r²SCAN relaxations of the phases in our DFT code (94 atoms): 406 s on 8 vCPUs (AMD EPYC).", "r²SCAN single points in our DFT code, with a search for lower electronic states (94 atoms): 324 s on 16 vCPUs (AMD EPYC).", "the phases, bands and saddle relaxed again in PBEsol, in our DFT code, with steps from PET-MAD (94 atoms): 3,220 s on 8 vCPUs (AMD EPYC).", "tighter PBEsol relaxations of the phases in our DFT code (94 atoms): 415 s on 8 vCPUs (Intel Xeon).", "PBEsol single points in our DFT code, with a search for lower electronic states (94 atoms): 84 s on 16 vCPUs (AMD EPYC).", "the phases, bands and saddle relaxed again in LDA, in our DFT code, with steps from PET-MAD (94 atoms): 3,469 s on 8 vCPUs (AMD EPYC).", "tighter LDA relaxations of the phases in our DFT code (94 atoms): 120 s on 8 vCPUs (AMD EPYC).", "LDA single points in our DFT code, with a search for lower electronic states (94 atoms): 67 s on 16 vCPUs (AMD EPYC).", "HSE06 single points in our DFT code, with a search for lower electronic states (94 atoms): 120 s on one H200.", "r²SCAN+rVV10 single points in our DFT code, with a search for lower electronic states and Berry phases (94 atoms): 994 s on 16 vCPUs (AMD EPYC).", "r²SCAN single points in our DFT code, with a search for lower electronic states and Berry phases (94 atoms): 922 s on 16 vCPUs (AMD EPYC).", "PBEsol single points in our DFT code, with a search for lower electronic states and Berry phases (94 atoms): 264 s on 16 vCPUs (AMD EPYC).", "LDA single points in our DFT code, with a search for lower electronic states and Berry phases (94 atoms): 258 s on 16 vCPUs (AMD EPYC)."]}